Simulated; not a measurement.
{"formula": "Y6Sn2SbSe3", "space_group": "C2/m", "property": "relaxed structure and formation energy", "method": {"name": "r²SCAN+rVV10", "program": "dft"}, "notes": ["A learned potential took the relaxation's first steps, and DFT finished it. No distortion of lower symmetry was looked for, except any that an order of spins or orbitals brings, so the crystal may be unstable against one.", "The values with spin–orbit coupling rest on a further run, with no atom moved. All the others leave it out.", "The hull is built from a list of measured and predicted phases of these elements, in the same method. Most of those were relaxed by a learned potential and then loosely by DFT, which in a few left the potential's cell as it was.", "In our tests the cohesive energies of 22 transition metals missed by 0.4 eV per atom on average, and a compound carries its elements' errors in proportion.", "The states at the Fermi level are averaged over about 0.1 eV.", "A label such as Y1 counts that element's sites, in the structure's order.", "Our list of phases has no other structure of this formula, so none was compared."], "values": {"formation_energy_eV_per_atom": -1.569, "energy_above_hull_meV_per_atom": 23, "cohesive_energy_eV_per_atom": 5.23, "band_gap_eV": 0.0, "states_at_fermi_level_per_eV_per_atom": 0.21, "unenhanced_sommerfeld_coefficient_mJ_per_K2_per_mol_of_atoms": 0.51, "density_g_per_cm3": 5.81, "volume_Å3_per_atom": 26.91, "magnetic_order": "none", "formation_energy_with_spin_orbit_eV_per_atom": -1.57, "band_gap_with_spin_orbit_eV": 0.0, "states_at_fermi_level_with_spin_orbit_per_eV_per_atom": 0.22, "dimensions_of_bonding": 3, "is_polar": false, "nearest_neighbours_Å": {"Y–Se": 2.97, "Y–Sn": 2.99, "Y–Sb": 3.03}, "neighbours": {"Y1": "3 Se (1 at 2.98 and 2 at 2.99 Å) and 3 Sn at 3.01 Å", "Y2": "3 Se (2 at 2.98 and 1 at 2.99 Å), 2 Sn at 3.00 Å and 1 Sb at 3.03 Å", "Y3": "3 Se (2 at 2.97 and 1 at 2.99 Å), 1 Sn at 2.99 Å and 2 Sb at 3.03 Å", "Sn": "6 Y (1 at 2.99, 2 at 3.00 and 3 at 3.01 Å) [octahedron]", "Sb": "6 Y at 3.03 Å [octahedron]", "Se1 and Se2": "6 Y at 2.97 to 2.99 Å [SeY₆ octahedron]"}, "lowest_mixture_of_other_formulas": [{"formula": "Y3SnSe2", "space_group": "C2/c", "share_of_atoms": 0.667, "formation_energy_eV_per_atom": -1.709, "structure_is_from": "Alexandria"}, {"formula": "Y6Sb5Se", "space_group": "C2/m", "share_of_atoms": 0.2, "formation_energy_eV_per_atom": -1.53, "structure_is_from": "Alexandria"}, {"formula": "Y5Sn3Se", "space_group": "P6_3/mcm", "share_of_atoms": 0.1, "formation_energy_eV_per_atom": -1.234, "structure_is_by_analogy": true}, {"formula": "YSn2", "space_group": "Cmcm", "share_of_atoms": 0.033, "formation_energy_eV_per_atom": -0.69, "structure_is_from": "the Materials Project"}], "energy_above_that_mixture_meV_per_atom": 23}, "structure": {"cell": {"a": 18.461, "b": 4.242, "c": 8.466, "beta": 103.04}, "sites": [["Y", "4i", 0.1657, 0, 0.5857], ["Y", "4i", 0.1687, 0, 0.0833], ["Y", "4i", 0.4992, 0, 0.7448], ["Sn", "4i", 0.3331, 0, 0.6666], ["Sb", "2a", 0, 0, 0], ["Se", "2c", 0, 0, 0.5], ["Se", "4i", 0.3347, 0, 0.1663]], "relaxed_in": "r²SCAN+rVV10", "before_relaxation": {"source": "a calculated one from the Alexandria database", "space_group": "C2/m", "cell": {"a": 18.551, "b": 4.259, "c": 8.522, "beta": 103.16}, "sites": [["Y", "4i", 0.1649, 0, 0.5869], ["Y", "4i", 0.1688, 0, 0.0823], ["Y", "4i", 0.4997, 0, 0.7444], ["Sn", "4i", 0.3329, 0, 0.666], ["Sb", "2a", 0, 0, 0], ["Se", "2c", 0, 0, 0.5], ["Se", "4i", 0.3347, 0, 0.1659]]}}, "notes_on_the_results": {"notes": ["Through its 3 Se, each Y shares edges with 3 Y, and corners with 9 Y (Y–Se–Y 90 to 180°). That count leaves out Sn and Sb.", "The formation energy is relative to hcp Y (ferromagnetic in r²SCAN+rVV10, unlike the real metal; the moments lower that metal by about 40 meV per Y atom), grey Sn, rhombohedral Sb and trigonal Se.", "No lower state came from starting with parallel spins."], "on_the_method": {"known_error": "On compounds with a large volume per atom in our tests, it missed measured formation enthalpies by 0.06 eV per atom and volumes by 1.7% on average. Its competing phases and elements may have used any of our builds. Put on one zero, their energies agreed within 0.13 meV per atom in nine of ten, but about one magnetic run in fifty ended in another state."}}, "run_times": {"relaxation_and_ground_state": ["The learned potential PET-MAD, first guess at the structure, which DFT may not use (12 atoms): 10 s on 4 vCPUs (AMD EPYC).", "r²SCAN+rVV10 single point (12 atoms, 36 k-points, spin-polarised): 25 s on 4 vCPUs (AMD EPYC).", "r²SCAN+rVV10 single point, 4 runs (12 atoms): from 7 s (120 k-points, light settings) to 16 s (288 k-points) on 16 vCPUs (AMD EPYC), summing to 44 s.", "r²SCAN+rVV10 relaxation (12 atoms, 135 k-points, 4 steps): 15 s on 16 vCPUs (AMD EPYC).", "r²SCAN+rVV10 single point with band energies (12 atoms, 162 k-points, bands at 225 k-points): 22 s on 16 vCPUs (AMD EPYC).", "r²SCAN+rVV10 single point with density of states (12 atoms, 80 k-points, 640-point k-mesh for the density of states): 17 s on 16 vCPUs (AMD EPYC).", "r²SCAN+rVV10+SOC single point with density of states (12 atoms, 80 k-points, 640-point k-mesh for the density of states): 63 s on 16 vCPUs (AMD EPYC).", "Together these used 45 vCPU-minutes."]}}